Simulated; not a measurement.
{"formula": "CaAs2O6", "space_group": "P-31m", "property": "effective masses", "method": {"name": "r²SCAN without spin–orbit coupling or phonons, as the bare bands' conductivity masses, averaged over each edge's carriers at 300 K", "program": "The DFT code and BoltzTraP2 26.3.1"}, "notes": ["A carrier's mass is the harmonic mean over directions.", "The distance to the next band is the least at one k-point, among the states within 0.1 eV of the edge.", "Coordinates of k are in the reciprocal axes of the conventional cell.", "The remaining notes are on the crystal's structure and ground state.", "The gap in r²SCAN is typically 20 to 30% too narrow, by our tests."], "caution": "Some of these results are doubtful; see the notes after them.", "structure": {"cell": {"a": 4.841, "c": 5.097}, "sites": [["Ca", "1a", 0, 0, 0], ["As", "2d", "1/3", "2/3", 0.5], ["O", "6k", 0.3769, 0, 0.2981]], "relaxed_in": "r²SCAN", "starting_structure": "a calculated one from the Materials Project"}, "values": {"electron_mass_mₑ": 0.49, "electron_masses_by_direction_mₑ": {"in the ab plane": 0.44, "along c": 0.67}, "electron_density_of_states_mass_mₑ": 0.49, "effective_density_of_conduction_states_at_300_K_per_cm3": 8.6e+18, "conduction_bottom_at": "Γ", "distance_to_the_next_conduction_band_eV": 1.64, "hole_mass_mₑ": 5.9, "hole_masses_by_direction_mₑ": {"in the ab plane": 8.3, "along c": 3.8}, "hole_density_of_states_mass_mₑ": 18, "effective_density_of_valence_states_at_300_K_per_cm3": 1.9e+21, "valence_top_at": "near k = (0.2, 0.17, 0.01)", "distance_to_the_next_valence_band_eV": 0.01}, "ground_state": {"method": "r²SCAN", "program": "dft", "energy_above_hull_meV_per_atom": 0, "magnetic_order": "none"}, "notes_on_the_results": {"on_the_method": {"known_error": "We have no test on bands as narrow as its holes', whose masses depend strongly on the functional, and whose real carriers often hop as small polarons, while in our tests the electrons' masses of 12 semiconductors were 8% off HSE06's."}}, "run_times": {"this_property": ["r²SCAN single point with band energies, 3 runs (9 atoms, 5×5×5 k-mesh): from 3 s (bands at 1 k-point) to 7 s (bands at 93 k-points) on 4 vCPUs, summing to 17 s.", "r²SCAN single point with band energies, 3 runs (9 atoms, 5×5×5 k-mesh): from 4 s (bands at 282 k-points) to 5 s (bands at 320 k-points) on 16 vCPUs (AMD EPYC), summing to 13 s.", "BoltzTraP2, band interpolation and Boltzmann transport (9 atoms, 6 bands, 416 irreducible k-points): 9 s on 4 vCPUs (Intel Xeon).", "Together these used 5.2 vCPU-minutes."]}}